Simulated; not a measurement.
{"formula": "Ca12Zn6Sn", "space_group": "Im-3", "property": "plasma frequency and Fermi velocity", "method": {"name": "r²SCAN", "program": "The DFT code and BoltzTraP2 26.3.1", "known_error": "In our tests on 28 metals, its plasma frequencies missed the measured ones by 13% in the median and were mostly too high, most of all in the magnets Fe and FeSn, at 1.7 and 2.6 times the measured."}, "notes": ["BoltzTraP2 interpolated the bands from 396 irreducible k-points. The sums over the Fermi surface are at 300 K, without spin–orbit coupling. The plasma frequency is Drude's, unscreened. All electrons are taken to have one mean free path λ, which isn't calculated. Correlations that make electrons heavier are left out."], "structure": {"cell": {"a": 10.432}, "sites": [["Ca", "24g", 0, 0.1859, 0.2913], ["Zn", "12e", 0.1197, 0, 0.5], ["Sn", "2a", 0, 0, 0]], "relaxed_in": "r²SCAN", "starting_structure": "a calculated one from the Alexandria database"}, "values": {"plasma_frequency_eV": 2.21, "rms_fermi_velocity_1e5_m_per_s": 3.37, "resistivity_times_mean_free_path_1e-16_ohm_m2": 36.8}, "ground_state": {"method": "r²SCAN", "program": "dft", "energy_above_hull_meV_per_atom": 22, "magnetic_order": "none"}, "notes_on_the_results": {"notes": ["On their own k-mesh, these sums have 0.49 states per eV and atom at the Fermi level."]}, "run_times": {"this_property": ["r²SCAN single point with band energies, 7 runs (19 atoms, 5×5×5 k-mesh): from 9 s (bands at 11 k-points) to 57 s (bands at 320 k-points) on 16 vCPUs (AMD EPYC), summing to 4.3 min.", "BoltzTraP2, band interpolation and Boltzmann transport, 4 runs (19 atoms): from 2 s (10 bands, 35 irreducible k-points) to 7 s (10 bands, 396 irreducible k-points) on 4 vCPUs (AMD EPYC), summing to 15 s.", "Together these used 69 vCPU-minutes."]}}